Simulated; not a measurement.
{"material": "AgMg(110) on NiGe(210) (MnP structure)", "family": "metal films on silicides and a germanide", "design": {"metal": "AgMg(110)", "substrate": "NiGe(210)"}, "interface": "AgMg(110) on NiGe(210) (MnP structure)", "metal_structure": "caesium chloride", "model": "A clean film on a clean face, at 0 K. It is strained to a common cell with at least six of its atoms to a layer, and never to a smaller one or a multiple of that, even where the two lattices match, so it usually meets the face at many different sites. The work of adhesion is the work to part them, or twice the metal's surface energy if that is less. The contact angle follows from it by the Young–Dupré equation.", "method": "r²SCAN+rVV10 with PAW at 450 eV, in the DFT code. The learned potential PET-MAD searched for the face's reconstruction and the film's placing, and DFT relaxed the lowest that it found, with the ceramic's lower half held and the film's outer layers rigid. There is no dipole correction. Each material's crystal and surface energy, and an insulator's band edges, were calculated once beforehand, and aren't among this design's timed runs.", "check_against_measurements": {"summary": "No measurement of wetting was found for these crystals, so the values are unchecked. On insulating oxides and halides, the same method's changes were 0.73 J/m² off, against 0.84 for predicting none.", "properties": {}}, "known_limit": "The work to part is the strained film's, while the metal's surface energy is the unstrained one. The contact angle, the cap on the work of adhesion and any interface energy therefore mix the two, and may be biased where the strain changes the film's area by over 5%, as it does in this cell. The size of that bias wasn't calculated.", "warnings": ["To fit the cell, the film is strained by over 7% in one direction, far more than a thick film would hold. The work to part is that strained film's, while the metal's surface energy, which sets the contact angle and caps the work of adhesion, is the unstrained one.", "The film is perfectly ordered, and none of its elements is let gather at a face. Its contact angle is only formal."], "work_of_adhesion_J_per_m2": 2.08, "work_to_part_J_per_m2": 2.08, "work_to_part_before_sides_relax_J_per_m2": 2.39, "work_to_part_by_PET_MAD_J_per_m2": 1.79, "given_back_as_sides_relax_J_per_m2": {"film": 0.2, "ceramic": 0.11}, "contact_angle_degrees": 24, "metal_surface_energy_J_per_m2": 1.09, "ceramic_surface_energy_mean_of_both_faces_J_per_m2": 1.72, "first_layer_above_highest_ceramic_atom_angstrom": 1.7, "first_layer_to_nearest_ceramic_atom": {"Ag–Ge": {"least_angstrom": 2.5, "mean_angstrom": 2.62, "film_atoms": 3, "film_atoms_near_the_least": 2, "near_means_within_angstrom": 0.35}, "Ag–Ni": {"least_angstrom": 2.63, "mean_angstrom": 2.74, "film_atoms": 3, "film_atoms_near_the_least": 3, "near_means_within_angstrom": 0.35}, "Mg–Ge": {"least_angstrom": 2.8, "mean_angstrom": 2.86, "film_atoms": 3, "film_atoms_near_the_least": 3, "near_means_within_angstrom": 0.35}, "Mg–Ni": {"least_angstrom": 2.51, "mean_angstrom": 2.81, "film_atoms": 3, "film_atoms_near_the_least": 1, "near_means_within_angstrom": 0.35}}, "in_the_top_angstrom_of_a_cell_of_the_bare_face": "2 Ge and 2 Ni", "area_angstrom2": 50.2, "film_principal_strains": [0.0772, 0.0154], "angle_as_laid_between_film_shortest_in_plane_bond_and_face_shortest_repeat_degrees": 0.0, "k_mesh": [5, 3, 1], "crystals": ["NiGe is indexed in Pnma, with a = 5.301 Å, b = 3.433 Å, c = 5.782 Å, as DFT relaxed it. It started from the Crystallography Open Database's entry 9008935, which PET-MAD relaxed first.", "AgMg is indexed in Pm-3m, with a = 3.288 Å, as DFT relaxed it. It started from the Crystallography Open Database's entry 1509456, which PET-MAD relaxed first."], "structure_relaxed_by_PET_MAD": {"cell_angstrom": [[0.0, 5.782, 0.0], [-8.674, 0.0, 0.0], [0.0, 0.0, 27.365]], "elements": ["Ge", "Ge", "Ni", "Ni", "Ni", "Ni", "Ge", "Ge", "Ge", "Ge", "Ni", "Ni", "Ni", "Ni", "Ge", "Ge", "Ge", "Ge", "Ni", "Ni", "Ni", "Ni", "Ge", "Ge", "Ge", "Ge", "Ni", "Ni", "Ni", "Ni", "Ge", "Ge", "Mg", "Mg", "Mg", "Ag", "Ag", "Ag", "Mg", "Mg", "Mg", "Ag", "Ag", "Ag", "Mg", "Mg", "Mg", "Ag", "Ag", "Ag", "Mg", "Mg", "Mg", "Ag", "Ag", "Ag"], "positions_angstrom": [[-2.735, 2.131, 5.501], [-7.071, 0.762, 5.5], [-4.778, 1.052, 5.89], [-0.441, 1.838, 5.889], [-6.066, 4.835, 6.836], [-1.729, 3.838, 6.836], [-8.047, 3.65, 6.747], [-3.71, 5.022, 6.747], [-5.585, 2.498, 7.448], [-1.247, 0.392, 7.448], [-7.528, 1.122, 7.849], [-3.192, 1.768, 7.849], [-0.14, 4.674, 8.862], [-4.478, 3.999, 8.862], [-2.131, 3.388, 9.092], [-6.468, 5.285, 9.092], [-8.183, 2.455, 9.625], [-3.866, 0.449, 9.602], [-1.476, 1.111, 9.764], [-5.827, 1.792, 9.799], [-2.835, 4.63, 10.893], [-7.164, 4.055, 10.955], [-4.842, 3.337, 11.268], [-0.479, 5.39, 11.232], [-2.284, 2.213, 11.756], [-6.623, 0.615, 11.776], [-4.292, 1.084, 11.92], [-8.598, 1.854, 11.964], [-5.511, 4.768, 13.005], [-1.266, 3.914, 12.848], [-7.655, 3.58, 13.24], [-3.114, 5.3, 13.132], [-0.942, 5.17, 15.01], [-6.78, 6.886, 14.645], [-3.798, 2.91, 14.491], [-4.169, 5.978, 15.296], [-0.856, 8.013, 14.944], [-6.461, 4.063, 15.399], [-2.367, 7.006, 17.225], [0.452, 3.147, 17.312], [-5.293, 5.087, 17.515], [-2.463, 4.071, 17.193], [0.544, 6.084, 17.15], [-5.234, 7.949, 17.144], [-0.961, 5.084, 19.54], [-6.744, 7.012, 19.54], [-3.852, 3.157, 19.54], [-3.852, 6.048, 19.54], [-0.961, 7.975, 19.54], [-6.744, 4.121, 19.54], [-2.407, 7.012, 21.864], [0.485, 3.157, 21.864], [-5.298, 5.084, 21.864], [-2.407, 4.121, 21.864], [0.485, 6.048, 21.864], [-5.298, 7.975, 21.864]]}, "structure_relaxed_by_DFT": {"cell_angstrom": [[0.0, 5.782, 0.0], [-8.674, 0.0, 0.0], [0.0, 0.0, 27.365]], "elements": ["Ge", "Ge", "Ni", "Ni", "Ni", "Ni", "Ge", "Ge", "Ge", "Ge", "Ni", "Ni", "Ni", "Ni", "Ge", "Ge", "Ge", "Ge", "Ni", "Ni", "Ni", "Ni", "Ge", "Ge", "Ge", "Ge", "Ni", "Ni", "Ni", "Ni", "Ge", "Ge", "Mg", "Mg", "Mg", "Ag", "Ag", "Ag", "Mg", "Mg", "Mg", "Ag", "Ag", "Ag", "Mg", "Mg", "Mg", "Ag", "Ag", "Ag", "Mg", "Mg", "Mg", "Ag", "Ag", "Ag"], "positions_angstrom": [[-2.735, 2.131, 5.501], [-7.071, 0.762, 5.5], [-4.778, 1.052, 5.89], [-0.441, 1.838, 5.889], [-6.066, 4.835, 6.836], [-1.729, 3.838, 6.836], [-8.047, 3.65, 6.747], [-3.71, 5.022, 6.747], [-5.585, 2.498, 7.448], [-1.247, 0.392, 7.448], [-7.528, 1.122, 7.849], [-3.192, 1.768, 7.849], [-0.14, 4.674, 8.862], [-4.478, 3.999, 8.862], [-2.131, 3.388, 9.092], [-6.468, 5.285, 9.092], [-8.207, 2.458, 9.602], [-3.899, 0.451, 9.573], [-1.488, 1.097, 9.769], [-5.849, 1.812, 9.816], [-2.845, 4.644, 10.85], [-7.159, 4.038, 10.93], [-4.829, 3.338, 11.287], [-0.468, 5.385, 11.232], [-2.311, 2.214, 11.748], [-6.646, 0.609, 11.776], [-4.306, 1.065, 11.875], [-8.615, 1.865, 11.928], [-5.529, 4.776, 12.989], [-1.3, 3.925, 12.809], [-7.704, 3.611, 13.208], [-3.148, 5.278, 13.091], [-0.976, 5.166, 14.966], [-6.819, 6.927, 14.618], [-3.814, 2.931, 14.46], [-4.203, 6.024, 15.227], [-0.911, 8.0, 14.863], [-6.463, 4.065, 15.343], [-2.371, 7.019, 17.142], [0.415, 3.137, 17.225], [-5.293, 5.092, 17.444], [-2.492, 4.082, 17.128], [0.541, 6.071, 17.101], [-5.25, 7.959, 17.094], [-0.964, 5.083, 19.456], [-6.747, 7.01, 19.456], [-3.855, 3.155, 19.456], [-3.855, 6.046, 19.456], [-0.964, 7.974, 19.456], [-6.747, 4.119, 19.456], [-2.41, 7.01, 21.781], [0.482, 3.155, 21.781], [-5.301, 5.083, 21.781], [-2.41, 4.119, 21.781], [0.482, 6.046, 21.781], [-5.301, 7.974, 21.781]]}, "run_times": ["search of a film's placings with PET-MAD (56 atoms): 58 s on 16 vCPUs (AMD EPYC).", "r²SCAN+rVV10 relaxation of a slab, 5 runs (24 to 56 atoms): 43 to 161 s each on 16 vCPUs (AMD EPYC, Intel Xeon)."]}